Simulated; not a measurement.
{"formula": "Mg2Zn3SeS4", "space_group": "I-4m2", "property": "point defect", "of": {"defect": "Li on Mg's site"}, "method": {"name": "DD-RSH-CAM supercell at one k-point, with the atoms held where r²SCAN left them after a search in PBEsol, and corrected for its size", "program": "VASP 6.6.1, with our DFT code for the band gap and the permittivities, and pydefect 0.10.1 for the correction", "known_error": "Four deep acceptors' levels were 0.4 to 1.2 eV deeper than measured."}, "notes": ["Charges from +1 to −1 were calculated, in a supercell of 90 atoms whose images lie 11.7 Å apart. There, at one mean-value k-point, away from Γ, VASP relaxed ten defect structures with PBEsol, and then, with r²SCAN, the best at each charge that the defect held. A relaxation stops, often at its first step in the second functional, once it is predicted to gain under 4 meV more in the first or 8 meV in the second, and that gain is counted. One that runs out of steps may have up to 50 meV left. The size correction (after Kumagai and Oba) uses a static permittivity of 7.5 to 7.9 by axis.", "This Li has no valence electron left to give once the defect's charge is −1, so at +1 the further holes are on the host's atoms. Only the nearest neighbours are listed, so longer bonds may be left out.", "The remaining notes are on the crystal's structure and ground state.", "The gap in r²SCAN is typically 20 to 30% too narrow, by our tests."], "caution": "Some of these results are doubtful; see the notes after them.", "structure": {"cell": {"a": 3.917, "c": 27.898}, "sites": [["Mg", "4e", 0, 0, 0.1925], ["Zn", "2a", 0, 0, 0], ["Zn", "4e", 0, 0, 0.4066], ["Se", "2c", 0, 0.5, 0.25], ["S", "4f", 0, 0.5, 0.0467], ["S", "4f", 0, 0.5, 0.6403]], "relaxed_in": "r²SCAN", "starting_structure": "a calculated one, made by putting other elements into a structure from the Materials Project or the Crystallography Open Database and relaxing it with the learned potential PET-OMat"}, "values": {"host_band_gap_eV": 4.25, "stable_charges": [1, 0, -1], "further_charges_may_be_stable": true, "transition_levels": [{"charges": "+1/0", "above_valence_band_eV": 0.3, "below_conduction_band_eV": 3.95}, {"charges": "0/-1", "above_valence_band_eV": 1.06, "below_conduction_band_eV": 3.19}]}, "ground_state": {"method": "r²SCAN", "program": "our DFT code", "energy_above_hull_meV_per_atom": 41, "magnetic_order": "none"}, "notes_on_the_results": {"notes": ["VASP then ran DD-RSH-CAM on three of the defect's structures and on the perfect cell, with the atoms held. Those are the states that were stable in r²SCAN or might become so, and the hybrid hasn't tested any other charge. The valence-band top is the perfect cell's highest level, moved by r²SCAN's step from its k-point to the true top, and the gap of 4.3 eV is DD-RSH-CAM's by our DFT code. DD-RSH-CAM's share of exact exchange falls from 100% at short range to 21% at long range, which is the inverse of the crystal's electronic permittivity, and is half way between at 0.4 Å.", "As the Fermi level rises through the gap, the defect's charge goes from +1 to 0, then −1. (+1/0) lies 0.30 eV above the valence-band top and 3.95 eV below the conduction-band bottom. (0/−1) lies 1.06 eV above the valence-band top and 3.19 eV below the conduction-band bottom.", "Counting from the valence-band top, the study from r²SCAN's energies, in HSE06's gap of 3.5 eV, has (0/−1) at 1.02 eV. That puts (0/−1) 2.51 eV below HSE06's conduction-band bottom. That study's energy at a charge of 0 isn't plain r²SCAN's, whose self-interaction tends to spread a carrier. The trapped hole's energy is taken from its orbital, as calculated in the same structure without that carrier.", "At a charge of −1, it has 2 S at 2.40 Å and 2 Se at 2.48 Å, where Mg had 2 S at 2.44 Å and 2 Se at 2.53 Å. At a charge of 0, with one unpaired electron and 84% of the atoms' spin on two Se, it has 2 S at 2.32 Å and 2 Se at 2.60 Å, where Mg had 2 S at 2.44 Å and 2 Se at 2.53 Å, and lies 0.3 Å off the site. At a charge of +1, it has 2 Se at 2.35 Å and 2 S at 2.37 to 2.41 Å, where Mg had 2 S at 2.44 Å and 2 Se at 2.53 Å, and lies 0.4 Å off the site, and 2 S atoms have moved 0.9 Å off their sites, and two S have formed a bond of 2.13 Å.", "With self-interaction taken out, the study in r²SCAN traps a hole 1.02 eV from the valence-band top, at a charge of 0. Methods can differ by half an eV or more on such a carrier, even on one structure.", "No starting structure put a second hole into the first one's distortion, so a state with two may lie lower than any here, which would deepen its level or add one."]}, "run_times": {"this_property": ["Our DFT code, r²SCAN DFPT permittivity and Born charges with their ground state (10 atoms, 81 k-points, further k-points of its own for the field's response): 20 s on 16 vCPUs (AMD EPYC).", "Our DFT code, RPA@r²SCAN dielectric matrix at one q-point with its ground state (10 atoms, 9 k-points, 893 empty bands, 150 eV screening cutoff): 32 s on 16 vCPUs (AMD EPYC).", "Our DFT code, DD-RSH-CAM single point (10 atoms, 49 k-points): 41 s on 16 vCPUs (AMD EPYC).", "Our DFT code, DD-RSH-CAM's screened stand-in single point with band energies (10 atoms, 49 k-points, bands at 2 k-points): 58 s on 16 vCPUs (AMD EPYC).", "Our DFT code, r²SCAN single point (10 atoms, 49 k-points): 7 s on 4 vCPUs (AMD EPYC).", "Our DFT code, HSE06 single point with band energies (10 atoms, 49 k-points, bands at 2 k-points): 62 s on 16 vCPUs (AMD EPYC).", "Our DFT code, r²SCAN single point with band energies (10 atoms, 144 k-points, bands at 4 k-points): 10 s on 4 vCPUs (AMD EPYC).", "Our DFT code, r²SCAN DFPT Γ-point phonons, permittivity and Born charges with their ground state (10 atoms, 81 k-points, further k-points of its own for the field's response): 51 s on 4 vCPUs (AMD EPYC 9R45).", "pydefect, finite-size charge corrections, 19 runs: 2 to 5 s each on 4 vCPUs (AMD EPYC), summing to 53 s.", "Its runs, timed or not, include those on the perfect crystal, and the semilocal search for the defect's structures."]}}